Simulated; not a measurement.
{"formula": "ScZrCSe", "space_group": "P-3m1", "property": "optical response and colour of a metal", "method": {"name": "r²SCAN", "program": "dft", "known_error": "In our tests on 21 metals, its reflectance near 633 nm missed the measured one by 4 percentage points in the median, but by 19 to 28 in copper, TiN and AuAl₂, and in an earlier test by 38 in VN."}, "notes": ["The spectrum is that of independent particles, without local fields or spin–orbit coupling. The free electrons' damping isn't calculated, but taken as 0.1 eV. The transitions between bands are smeared by 0.1 eV, and their lifetimes, which would smooth peaks and dips, are left out.", "A reflectance is a flat surface's at normal incidence, and the colour is that of its mirror reflection in daylight. They and ε are means over polarisations. The film is free-standing and has that mean ε, and the sunlight is AM1.5G. The sphere is far smaller than the wavelength, and a value for a range is a mean over photon energy.", "The lowest plasmon is taken as the first energy at which ε₁ rises through zero with an ε₂ under 2, or under 5 if that zero is sharp. The strongest peak of energy loss can lie far higher. Over 8 eV ε₁ often grazes zero, so the plasmon can be many eV wide, and another zero could have counted. Its energy hasn't been tested against measurement."], "structure": {"cell": {"a": 3.491, "c": 12.466}, "sites": [["Sc", "2d", "1/3", "2/3", 0.0956], ["Zr", "2d", "1/3", "2/3", 0.4029], ["C", "1a", 0, 0, 0], ["C", "1b", 0, 0, 0.5], ["Se", "2d", "1/3", "2/3", 0.7501]], "relaxed_in": "r²SCAN", "starting_structure": "a calculated one from the Open Quantum Materials Database"}, "values": {"unscreened_plasma_energy_of_free_electrons_eV": 2.68, "least_unscreened_plasma_energy_over_polarisations_eV": 0.66, "polarisation_of_plasmon_and_onset": "across c", "lowest_plasmon_eV": 19.38, "interband_onset_eV": null, "reflectance_percent": {"450 nm": 36, "550 nm": 36, "633 nm": 37, "650 nm": 36}, "permittivity_at_633_nm": {"ε1": 9.1, "ε2": 9.3}, "interband_ε2": {"0.5 eV": 38, "0.75 eV": 23, "1 eV": 7.4, "1.25 eV": 7.7, "1.5 eV": 7.0, "2 eV": 9.4, "3 eV": 9.5, "5 eV": 9.8}, "colour_CIELAB": {"L*": 67, "a*": 1, "b*": 1, "C*": 1}, "sunlight_absorbed_by_an_opaque_piece_percent": 58, "daylight_through_a_10_nm_film_percent": 39, "width_of_hyperbolic_range_eV": 0.24, "absorption_of_a_small_sphere_in_water_um2_per_um3": {"400 to 700 nm": 14, "700 to 1350 nm": 8.8}, "mean_interband_ε2_from_800_to_2500_nm": 16}, "ground_state": {"method": "r²SCAN", "program": "dft", "energy_above_hull_meV_per_atom": 37, "magnetic_order": "none"}, "notes_on_the_results": {"notes": ["The free electrons' plasma energy is 2.68 eV (3.2 across c and 0.7 along c). The plasmon is given for light polarised across c, where the crystal conducts best. That polarisation's ε₁ first rises through zero at 1.45 eV, but with an ε₂ of 7.5 that is too damped to count as a plasmon. The lowest zero that is sharp, or has little loss, is the plasmon at 19.38 eV.", "Up to 8 eV, the mean ε₂ of the transitions between bands has local peaks of 42 at 0.6 eV, 11 at 2.7 eV and 11 at 5.4 eV. For light polarised across c, the ε₂ of the transitions between bands is already over 1 at 0.3 eV, the lowest energy that is looked at, so no onset is given. A clear window, in which it stays under 1 just above the plasmon, is looked for only where the plasmon lies under 5 eV.", "At 633 nm, depending on the polarisation, it reflects 34% across c and 42% along c, a contrast of 9 points by the unrounded values.", "Between 0.5 and 5 eV, a small sphere of it in water absorbs with its most prominent peak at 1.44 eV, where its cross-section for each volume is 12 μm² per μm³ and ε is −0.15 + 7.5i for the polarisation that absorbs most. By 5 eV that cross-section has risen further, to 33. The sphere's plasmon needs ε₁ near −3.5 and a small ε₂.", "From 0.76 eV to 1.00 eV the crystal is hyperbolic: ε₁ is negative for one polarisation and positive for another, and in both larger in size than ε₂. The loss matters least at 0.88 eV, where ε is −22 + 15i across c and 17 + 2.7i along c. Its lower end is set by the negative ε₁, and just beyond it ε is −35 + 35i across c. Its upper end is set by the negative ε₁, and just beyond it ε is −11 + 11i across c."]}, "run_times": {"this_property": ["r²SCAN single point with independent-particle optics (8 atoms, 588 k-points, 104 bands, k·p interpolation between the k-points): 69 s on 4 vCPUs (AMD EPYC)."]}}